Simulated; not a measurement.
{"formula": "MnMoO4", "space_group": "C2/m", "property": "surface energy and band edges", "of": {"face": "(1 1 0)", "termination": "O, with O at 0.22 Å and Mn2O4 at 0.63 Å beneath it as cut"}, "method": {"name": "r²SCAN+U (U = 1.7 eV on Mn and 2.7 eV on Mo) on a slab, with HSE06 for the band edges that are marked so", "program": "dft", "known_error": "Magnets with a gap are untested, and on ten faces of other crystals ionisation energies were on average 0.8 eV too low in r²SCAN and 0.4 eV off in HSE06, and up to 1.7 and 1.1 too low. No slab in those tests had a U."}, "notes": ["The slab was started in the crystal's magnetic order, and no other was tried at the face.", "The moments are sizes, for each element's outermost atoms, however deep those lie. Each is within a sphere whose radius is about 0.4 of its atom's shortest bond, so a change in that bond at the face changes the value by that alone.", "The cut breaks 8.0 Mn–O (2.21 to 2.27 Å) bonds per nm², for the two new faces together.", "With a U, the d or f electrons at a face may have several states, and no other was sought.", "The slab is bare and stoichiometric. A learned potential (PET-OMat) chose its cut and starting positions, from which r²SCAN+U relaxed it, with its middle held. A reconstruction may have been missed.", "The remaining notes are on the crystal's structure and ground state.", "A real form can lie above another if it is made at high pressure or temperature. DFT can also misrank two forms, as r²SCAN puts rutile above anatase, and hcp Co above bcc.", "In our tests on oxides of divalent Mn or Ni, the gap in r²SCAN with a U was mostly too narrow, by up to 1.8 eV.", "r²SCAN+U can choose the wrong magnetic order, or give one to a crystal that really has none."], "structure": {"cell": {"a": 10.531, "b": 9.528, "c": 7.174, "beta": 106.48}, "sites": [["Mn", "4g", 0, 0.1835, 0], ["Mn", "4i", 0.2058, 0, 0.3628], ["Mo", "4h", 0, 0.2501, 0.5], ["Mo", "4i", 0.2696, 0, 0.9057], ["O", "4i", 0.1424, 0, 0.0367], ["O", "4i", 0.1995, 0, 0.652], ["O", "8j", 0.0419, 0.1531, 0.3094], ["O", "8j", 0.1361, 0.348, 0.03], ["O", "8j", 0.1378, 0.3539, 0.6073]], "relaxed_in": "r²SCAN+U (U = 1.7 eV on Mn and 2.7 eV on Mo)", "starting_structure": "a measured one from the Crystallography Open Database", "slab": {"atoms": 144, "thickness_A": 20.8, "surface_cell": {"a": 8.97, "b": 11.1, "gamma": 89.4}}}, "values": {"surface_energy_J_per_m2": 0.26, "ionisation_energy_eV": 5.84, "electron_affinity_eV": 3.18, "ionisation_energy_hse06_eV": 6.47, "electron_affinity_hse06_eV": 2.93, "gap_at_face_eV": 2.66, "tensile_surface_stress_averaged_over_directions_N_per_m": 1.4, "outer_atoms_move_out_from_slab_middle_A": {"O": -0.12}, "moment_within_spheres_of_topmost_atoms_μB": {"Mn": 4.13}, "their_moment_within_spheres_in_the_crystal_μB": {"Mn": 4.16}}, "ground_state": {"method": "r²SCAN+U", "program": "dft", "energy_above_hull_meV_per_atom": 17, "magnetic_order": "antiferromagnetic"}, "notes_on_the_results": {"notes": ["The remaining notes are on the crystal's structure and ground state.", "The crystal lies 17 meV per atom above another structure of this formula, one from the Materials Project in space group P2/c."]}, "run_times": {"this_property": ["The learned potential PET-OMat, first guess at the structure, which DFT may not use (48 atoms): 14 s on 4 vCPUs (AMD EPYC).", "The learned potential PET-OMat, screening and relaxations of candidate slabs, 5 runs: from 14 s (at most 96 atoms) to 9.9 min (at most 200 atoms, 6 faces) on 16 vCPUs (Intel Xeon), summing to 31 min.", "r²SCAN+U relaxation in a fixed cell, 5 runs (4 k-points, spin-polarised, cell with vacuum): from 71 s (96 atoms, 6 steps) to 5.2 min (144 atoms, 5 steps) on 16 vCPUs, summing to 16 min.", "r²SCAN+U relaxation in a fixed cell (240 atoms, 4 k-points, spin-polarised, cell with vacuum, 6 steps): 2.5 min on 32 vCPUs (AMD EPYC).", "r²SCAN+U single point, 10 runs (spin-polarised, cell with vacuum): from 28 s (96 atoms, 4 k-points) to 5.0 min (144 atoms, 4 k-points) on 16 vCPUs, summing to 19 min.", "r²SCAN+U single point, 3 runs (48 atoms, 24 k-points, spin-polarised): 61 s to 1.9 min each on 4 vCPUs (Intel Xeon 6975P-C), summing to 4.2 min.", "r²SCAN+U single point with band energies, 4 runs (spin-polarised): from 8 s (48 atoms, 12 k-points, bands at 1 k-point) to 14 min (240 atoms, 4 k-points, bands at 14 k-points, cell with vacuum) on 16 vCPUs, summing to 24 min.", "HSE06 single point with band energies (48 atoms, 12 k-points, bands at 1 k-point, spin-polarised): 53 s on 32 vCPUs (AMD EPYC).", "HSE06 single point, 3 runs (spin-polarised, cell with vacuum): from 9.6 min (144 atoms, 2 k-points) to 14 min (96 atoms, 4 k-points) on 16 vCPUs, summing to 37 min.", "Together these used 36 vCPU-hours.", "These runs were for 3 cuts of its faces together."]}}